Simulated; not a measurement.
{"formula": "MgNiRh4Ga2", "space_group": "P4/mmm", "property": "Bader charges", "method": {"name": "r²SCAN, with Bader's analysis of the density", "program": "our DFT code", "known_error": "In our tests on over 100 crystals, our DFT code's and VASP's mean charges of an element differed by 0.01 e in the median, and by about 0.3 e at most, in perchlorates, where our DFT code's match a calculation with all the electrons."}, "notes": ["Sites are numbered by element in the order of the structure's list, and are given only where an element's atoms differ by 0.05 e or more.", "A Bader charge is not an oxidation state: in a salt it's usually smaller, and in an alloy it also counts how the atoms share the space.", "Our own script averages the atoms' charges, and gives any maximum of the density on a bond between two like atoms of a non-metal or metalloid to those atoms.", "Electrons between the atoms, as in an electride, count as an atom's unless the density has a maximum there.", "The remaining notes are on the crystal's structure and ground state.", "r²SCAN can give a metal moments that are too large, or that the real one lacks, and can choose the wrong order."], "structure": {"cell": {"a": 4.233, "c": 5.991}, "sites": [["Mg", "1a", 0, 0, 0], ["Ni", "1d", 0.5, 0.5, 0.5], ["Rh", "4i", 0, 0.5, 0.2589], ["Ga", "1b", 0, 0, 0.5], ["Ga", "1c", 0.5, 0.5, 0]], "relaxed_in": "r²SCAN", "starting_structure": "a calculated one from the Open Quantum Materials Database"}, "values": {"mean_charges_e": {"Mg": 1.61, "Ni": 0.3, "Rh": -0.74, "Ga": 0.52}, "charges_of_unlike_sites_e": {"Ga1": 0.61, "Ga2": 0.43}, "mean_basin_volumes_Å3": {"Mg": 4.8, "Ni": 10.3, "Rh": 17.3, "Ga": 11.5}}, "ground_state": {"method": "r²SCAN", "program": "our DFT code", "energy_above_hull_meV_per_atom": 6, "magnetic_order": "ferromagnetic"}, "run_times": {"this_property": ["Our DFT code, r²SCAN single point with Bader charges (8 atoms, 1,152 k-points, spin-polarised): 29 s on 16 vCPUs (AMD EPYC)."]}}